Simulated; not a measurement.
{"formula": "KAg2CrCl6", "space_group": "R3", "property": "band gap", "method": {"name": "HSE06, without phonons or spin–orbit coupling", "program": "dft", "known_error": "In our tests on 44 magnetic insulators of 3d metals, HSE06 missed the measured gap, mostly an edge of absorption, by 0.7 eV on average, and was usually too wide."}, "notes": ["Excitations within a partly filled d shell can absorb light far below this gap.", "Coordinates of k are in the reciprocal axes of the conventional cell.", "The remaining notes are on the crystal's structure and ground state.", "r²SCAN+U+rVV10 can choose the wrong magnetic order, or give one to a crystal that really has none."], "caution": "The crystal's structure or ground state is in some doubt; see the notes after the results.", "values": {"band_gap_eV": 2.96, "gap_type": "direct", "valence_top_at": "zone-boundary point k = (0, 0.5, 1)", "conduction_bottom_at": "zone-boundary point k = (0, 0.5, 1)", "least_direct_gap_eV": 2.96, "sizes_of_the_largest_moments_within_atomic_spheres_μB": {"Cr": 2.78}}, "structure": {"cell": {"a": 6.777, "c": 18.242}, "sites": [["K", "3a", 0, 0, 0], ["Ag", "3a", 0, 0, 0.1889], ["Ag", "3a", 0, 0, 0.7135], ["Cr", "3a", 0, 0, 0.5146], ["Cl", "9b", 0.0031, 0.2924, 0.4411], ["Cl", "9b", 0.0746, 0.7004, 0.259]], "relaxed_in": "r²SCAN+U+rVV10 (U = 1 eV on Cr)", "starting_structure": "a calculated one from the Alexandria database"}, "ground_state": {"method": "r²SCAN+U+rVV10", "program": "dft", "energy_above_hull_meV_per_atom": 51, "band_gap_eV": 1.76, "magnetic_order": "ferromagnetic", "kind_of_order_is_decided_in_this_method": false}, "notes_on_the_results": {"notes": ["Both edges belong to the majority spin.", "The remaining notes are on the crystal's structure and ground state.", "Started from a learned potential's guess instead, DFT relaxes the crystal into another form, with space group R-3 and 26.15 Å³ per atom, which is 9 meV per atom lower, and which the energy above the hull doesn't count.", "The magnetic order is undecided, since the lowest states are too close to rank with confidence."]}, "run_times": {"this_property": ["HSE06 single point with band energies (10 atoms, 3×3×3 k-mesh, bands at 3 k-points, spin-polarised): 46 s on 16 vCPUs (Intel Xeon)."]}}